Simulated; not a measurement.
{"material": "amorphous SiO₂/largely crystalline HfO₂ with an oxide layer of 75% Ca and 25% La", "family": "dipole layers between amorphous silica and largely crystalline hafnia", "design": {"dopant": "La", "codopant": "Ca", "share": 75}, "added_cations_1e14_per_cm2": {"Ca": 5.44, "La": 1.81}, "method": "Learned potentials made this structure. NEP89 quenched the two films, and PET-MAD relaxed them, and then, with every mass set to 25 u, melted the middle of the stack at 5000 K, held it at 3200 K for 4.5 ps, cooled it to 1400 K in 9 ps and then to 100 K, and relaxed it. r²SCAN at 500 eV (PAW, Γ point, dipole correction) then relaxed it for up to 12 steps, towards 0.12 eV/Å. Atoms tagged 0 stayed where the potentials put them, and those tagged 2 moved as one body. The undoped stacks' and crystalline oxides' values were calculated beforehand in the DFT code, with the same PAW files. A threshold shift is the vacuum step of a blank, which is the same stack with a layer of HfO₂, less this stack's.", "check_against_measurements": "This method missed its check: for six elements, differences between mean shifts were 0.32 V off, where 0.25 was allowed and predicting no change gives 0.44. That supports a large change's direction, and not its size. The other quantities are unchecked. No measured shift was compared for Ca.", "limits": "There is no silicon channel, gate metal or fixed charge, and the layer was put at the interface by hand. The potentials have no explicit long-range electrostatics. PET-MAD's energies favour large dipoles more than r²SCAN's do, so it probably exaggerates differences between layers. The slab's free faces can set its gap. The melt's height is fixed by an assumed volume for each oxide, which the added thickness mostly repeats.", "note": "This is one small glass. Its step scatters from glass to glass by 0.6 to 1.2 V, depending on the layer, so only the mean of many is a prediction. A state's shares are as the DFT code divides it among the atoms, and another division would give other shares.", "zero_of_the_shifts": "The blank only adds HfO₂ to HfO₂, which should shift nothing, yet its vacuum step lies 0.26 ± 0.05 V from that of the stack with no layer, for an unknown cause. So the zero of these shifts is unsure by about that much, and those from the blank were mostly more negative than the measured ones.", "threshold_shift_of_all_cells_V": {"mean": -0.811, "standard_error": 0.077, "cells": 128, "mean_from_the_stack_with_no_layer": -0.547}, "r2SCAN": {"vacuum_step_hafnia_less_silica_eV": -0.55, "slab_gap_eV": 3.726, "highest_filled_state_shares": {"O": 0.94, "Si": 0.0, "Hf": 0.04, "Ca": 0.02, "La": 0.0}, "lowest_empty_state_shares": {"O": 0.18, "Si": 0.05, "Hf": 0.01, "Ca": 0.01, "La": 0.74}, "threshold_shift_V": -1.373, "largest_force_left_eV_per_angstrom": 0.091, "dopants": {"Ca": {"effective_coordination_number": 4.74, "oxygen_bond_angstrom": 2.331, "share_of_its_oxygens_on_Si": 0.31, "share_of_its_oxygens_on_Hf": 0.73}, "La": {"effective_coordination_number": 5.95, "oxygen_bond_angstrom": 2.464, "share_of_its_oxygens_on_Si": 0.87, "share_of_its_oxygens_on_Hf": 0.4}}, "Si_O_Si_bridges": 42, "oxygens_on_one_Si": 13, "O_O_bonds": 0}, "structure_from_the_learned_potentials": {"cell_angstrom": [10.5, 10.5, 29.0], "elements": "O O O O O Si O Si O O O O Si O Si O Si O Si O O O O Si O Si Si Si O Si O O O Si O Si Si O Si Si O O Si O O Si O Si O O O O O O O Si Si O O O O Si O O O O O O Si O O Si O O O O Hf O Hf Hf Hf Hf O O O O O O O Hf O O O O O O Hf O Hf Hf O O O O O O Hf O O O O Hf O Hf O O O Hf O Hf O O O O Hf O O O O O Hf Hf Hf O O Hf Hf O O Hf O Hf Hf Hf O Ca La O Ca O Ca O La Ca Ca O O O O Ca O", "tags": "11101000101010011001111111101001000111111101001000110011101000000100001011211122222121222121112122121111212211212121222222112212221211111211211211111111111111111", "positions_angstrom": [[4.686, 0.997, 10.938], [2.495, 7.306, 9.823], [6.57, 7.218, 11.76], [7.817, 4.798, 8.115], [0.218, 3.506, 12.303], [1.522, 1.25, 6.365], [5.402, 3.393, 7.858], [4.64, 0.647, 6.496], [9.265, 8.378, 13.151], [2.52, 8.545, 5.545], [4.12, 4.87, 9.859], [1.077, 5.396, 6.845], [5.154, 0.064, 9.623], [9.558, 6.74, 8.077], [8.636, 4.002, 6.959], [9.307, 1.311, 9.589], [3.207, 6.006, 10.598], [3.071, 0.876, 6.251], [10.462, 2.067, 8.718], [3.0, 2.412, 15.434], [4.608, 1.78, 13.398], [7.341, 6.834, 9.382], [5.649, 2.175, 15.839], [10.19, 4.314, 13.668], [7.564, 2.632, 11.383], [1.423, 9.678, 12.896], [4.294, 1.575, 15.054], [1.106, 8.886, 6.262], [8.558, 4.106, 13.749], [4.436, 5.568, 5.863], [0.708, 10.421, 5.802], [0.818, 2.934, 9.826], [4.964, 9.688, 5.862], [10.241, 6.297, 6.657], [1.336, 2.779, 5.759], [9.168, 9.478, 11.989], [5.372, 6.743, 12.792], [6.79, 0.652, 9.724], [3.647, 1.373, 12.096], [7.955, 1.319, 10.551], [1.874, 5.108, 11.028], [9.284, 5.388, 10.418], [2.011, 4.146, 6.391], [8.333, 0.37, 11.974], [1.316, 8.785, 7.889], [4.153, 4.334, 8.343], [2.712, 2.667, 11.709], [5.995, 3.208, 6.334], [0.04, 7.7, 5.879], [4.352, 5.691, 7.484], [0.085, 5.893, 13.329], [4.032, 6.492, 11.879], [7.597, 3.036, 6.228], [9.241, 5.176, 5.99], [3.318, 9.952, 9.632], [1.397, 3.484, 11.212], [6.979, 8.035, 10.395], [9.753, 3.099, 7.7], [8.502, 8.667, 10.704], [5.626, 4.54, 5.469], [3.855, 8.33, 7.784], [4.02, 8.399, 6.154], [4.667, 7.1, 5.418], [5.421, 1.825, 5.73], [1.115, 1.322, 7.91], [5.754, 8.988, 9.966], [2.792, 3.655, 7.745], [5.012, 0.698, 8.08], [2.661, 8.774, 8.806], [3.067, 4.83, 5.349], [5.968, 5.389, 13.427], [8.626, 5.834, 9.045], [0.51, 3.7, 14.881], [6.031, 3.29, 18.836], [2.18, 2.139, 23.649], [9.399, 6.348, 15.592], [3.754, 9.952, 19.446], [7.098, 10.146, 15.224], [7.43, 8.536, 23.222], [2.178, 5.95, 22.127], [0.429, 8.538, 23.225], [0.43, 3.286, 23.224], [7.43, 7.063, 21.834], [9.178, 0.469, 20.054], [0.429, 9.788, 21.64], [10.423, 0.865, 17.498], [0.43, 1.815, 21.835], [5.681, 7.392, 23.648], [0.43, 4.538, 21.642], [5.463, 8.892, 15.537], [9.177, 9.83, 23.596], [5.688, 8.647, 19.261], [2.152, 5.872, 20.022], [4.179, 5.712, 17.747], [9.178, 2.139, 23.648], [1.56, 3.11, 19.453], [3.93, 8.536, 23.226], [7.428, 1.814, 21.834], [7.598, 4.498, 19.516], [5.679, 5.95, 22.126], [4.005, 0.79, 17.993], [9.385, 3.304, 19.178], [5.961, 5.813, 19.925], [9.744, 8.734, 16.231], [2.179, 7.39, 23.651], [9.127, 1.346, 15.091], [5.678, 0.701, 22.124], [9.179, 7.39, 23.65], [5.706, 0.625, 19.95], [7.382, 0.476, 17.85], [3.927, 4.536, 21.643], [0.198, 1.684, 19.287], [7.429, 9.787, 21.638], [2.455, 6.876, 17.659], [3.927, 9.786, 21.641], [4.336, 8.089, 16.988], [2.177, 9.831, 23.599], [2.179, 0.701, 22.125], [0.43, 7.064, 21.835], [9.179, 0.702, 22.123], [5.679, 2.14, 23.649], [5.679, 4.582, 23.601], [2.641, 0.173, 12.533], [8.618, 8.576, 18.744], [7.429, 3.286, 23.225], [3.93, 1.814, 21.836], [0.311, 6.885, 18.242], [3.929, 7.063, 21.838], [7.427, 4.537, 21.641], [2.176, 4.581, 23.601], [9.011, 7.101, 17.412], [9.18, 5.951, 22.126], [7.359, 9.84, 19.594], [1.623, 8.059, 12.907], [9.174, 5.782, 20.002], [8.772, 10.459, 16.419], [5.723, 6.931, 18.151], [9.179, 4.58, 23.598], [2.016, 0.441, 19.99], [0.223, 7.678, 14.704], [5.68, 9.832, 23.598], [0.545, 4.879, 19.33], [5.745, 1.632, 17.896], [3.929, 3.286, 23.226], [4.272, 10.485, 15.26], [7.373, 5.514, 15.253], [0.268, 7.037, 11.299], [6.872, 7.611, 16.513], [0.395, 8.698, 19.694], [7.547, 5.596, 17.77], [0.916, 1.514, 15.479], [1.703, 4.908, 17.616], [7.366, 1.74, 13.829], [2.364, 4.594, 15.57], [3.696, 4.187, 19.399], [0.823, 9.93, 14.363], [2.536, 8.477, 18.928], [1.815, 7.019, 15.739], [5.118, 7.862, 13.902], [7.507, 4.764, 11.796], [0.258, 9.812, 11.651]]}, "structure_after_r2SCAN": {"cell_angstrom": [10.5, 10.5, 29.0], "elements": "O O O O O Si O Si O O O O Si O Si O Si O Si O O O O Si O Si Si Si O Si O O O Si O Si Si O Si Si O O Si O O Si O Si O O O O O O O Si Si O O O O Si O O O O O O Si O O Si O O O O Hf O Hf Hf Hf Hf O O O O O O O Hf O O O O O O Hf O Hf Hf O O O O O O Hf O O O O Hf O Hf O O O Hf O Hf O O O O Hf O O O O O Hf Hf Hf O O Hf Hf O O Hf O Hf Hf Hf O Ca La O Ca O Ca O La Ca Ca O O O O Ca O", "tags": "11101000101010011001111111101001000111111101001000110011101000000100001011211122222121222121112122121111212211212121222222112212221211111211211211111111111111111", "positions_angstrom": [[4.636, 1.087, 10.851], [2.461, 7.33, 9.773], [6.526, 7.321, 11.7], [7.817, 4.798, 8.115], [0.186, 3.609, 12.315], [1.522, 1.25, 6.365], [5.402, 3.393, 7.858], [4.64, 0.647, 6.496], [9.18, 8.506, 13.0], [2.52, 8.545, 5.545], [4.095, 4.896, 9.851], [1.077, 5.396, 6.845], [5.133, 0.096, 9.608], [9.558, 6.74, 8.077], [8.636, 4.002, 6.959], [9.284, 1.316, 9.547], [3.168, 6.044, 10.559], [3.071, 0.876, 6.251], [10.462, 2.067, 8.718], [2.85, 2.79, 15.151], [4.557, 1.996, 13.236], [7.328, 6.834, 9.369], [5.496, 2.588, 15.645], [10.071, 4.476, 13.615], [7.533, 2.769, 11.242], [1.352, 9.834, 12.77], [4.164, 1.942, 14.877], [1.106, 8.886, 6.262], [8.437, 4.306, 13.626], [4.436, 5.568, 5.863], [0.708, 10.421, 5.802], [0.75, 2.995, 9.812], [4.964, 9.688, 5.862], [10.241, 6.297, 6.657], [1.336, 2.779, 5.759], [9.117, 9.606, 11.842], [5.289, 6.944, 12.732], [6.764, 0.685, 9.71], [3.593, 1.499, 11.985], [7.92, 1.413, 10.486], [1.816, 5.182, 10.981], [9.257, 5.43, 10.438], [2.011, 4.146, 6.391], [8.285, 0.49, 11.907], [1.316, 8.785, 7.889], [4.153, 4.334, 8.343], [2.658, 2.775, 11.599], [5.995, 3.208, 6.334], [0.04, 7.7, 5.879], [4.352, 5.691, 7.484], [0.01, 6.043, 13.29], [3.974, 6.591, 11.815], [7.597, 3.036, 6.228], [9.241, 5.176, 5.99], [3.299, 9.967, 9.616], [1.323, 3.579, 11.184], [6.954, 8.09, 10.319], [9.753, 3.099, 7.7], [8.45, 8.78, 10.571], [5.626, 4.54, 5.469], [3.855, 8.33, 7.784], [4.02, 8.399, 6.154], [4.667, 7.1, 5.418], [5.421, 1.825, 5.73], [1.115, 1.322, 7.91], [5.718, 9.02, 9.888], [2.792, 3.655, 7.745], [5.012, 0.698, 8.08], [2.661, 8.774, 8.806], [3.067, 4.83, 5.349], [5.853, 5.613, 13.426], [8.626, 5.834, 9.045], [0.295, 3.908, 14.902], [5.77, 3.789, 18.646], [1.901, 2.697, 23.422], [9.206, 6.64, 15.551], [3.495, 10.494, 19.236], [6.928, 10.48, 15.093], [7.151, 9.095, 22.995], [1.9, 6.508, 21.899], [0.151, 9.096, 22.997], [0.151, 3.844, 22.997], [7.151, 7.622, 21.607], [8.897, 1.015, 19.842], [0.15, 10.346, 21.412], [10.257, 1.161, 17.411], [0.152, 2.373, 21.607], [5.402, 7.95, 23.421], [0.151, 5.096, 21.414], [5.276, 9.237, 15.343], [8.899, 10.389, 23.368], [5.446, 9.158, 19.016], [1.916, 6.4, 19.791], [3.93, 6.134, 17.576], [8.9, 2.697, 23.42], [1.293, 3.627, 19.308], [3.652, 9.094, 22.998], [7.15, 2.372, 21.606], [7.33, 4.97, 19.325], [5.4, 6.508, 21.899], [3.718, 1.35, 17.795], [9.12, 3.822, 18.969], [5.701, 6.33, 19.727], [9.535, 9.052, 16.029], [1.9, 7.948, 23.423], [9.022, 1.576, 15.004], [5.4, 1.259, 21.896], [8.901, 7.948, 23.422], [5.443, 1.147, 19.724], [7.131, 1.013, 17.654], [3.649, 5.094, 21.416], [-0.057, 2.206, 19.11], [7.15, 10.345, 21.411], [2.232, 7.326, 17.529], [3.649, 10.344, 21.414], [4.101, 8.487, 16.77], [1.898, 10.39, 23.371], [1.9, 1.259, 21.897], [0.151, 7.623, 21.608], [8.901, 1.26, 21.896], [5.4, 2.699, 23.422], [5.4, 5.14, 23.373], [2.6, 0.295, 12.425], [8.386, 9.228, 18.366], [7.15, 3.844, 22.997], [3.651, 2.372, 21.608], [0.103, 7.431, 18.095], [3.65, 7.621, 21.611], [7.148, 5.095, 21.414], [1.898, 5.139, 23.374], [8.772, 7.511, 17.312], [8.901, 6.509, 21.898], [7.08, 10.361, 19.369], [1.543, 8.219, 12.815], [8.87, 6.347, 19.719], [8.574, 10.757, 16.368], [5.464, 7.38, 17.952], [8.9, 5.138, 23.37], [1.741, 0.966, 19.764], [0.033, 7.932, 14.609], [5.401, 10.39, 23.37], [0.284, 5.4, 19.147], [5.488, 2.134, 17.713], [3.651, 3.844, 22.998], [4.107, 10.862, 15.164], [7.249, 5.684, 15.214], [0.232, 7.143, 11.25], [6.658, 8.025, 16.351], [0.179, 9.429, 19.348], [7.264, 6.014, 17.579], [0.812, 1.719, 15.361], [1.423, 5.371, 17.457], [7.278, 1.937, 13.718], [2.134, 4.957, 15.459], [3.422, 4.636, 19.221], [0.697, 10.145, 14.196], [2.318, 9.023, 18.689], [1.642, 7.354, 15.598], [4.996, 8.169, 13.707], [7.344, 4.908, 11.71], [0.204, 9.933, 11.504]]}, "run_times": ["melt and quench of 2 cells with the learned potential PET-MAD, 64 runs (161 atoms): 1,942 to 5,912 s each on 4 vCPUs (AMD EPYC, Intel Xeon).", "r²SCAN relaxation, 128 runs (161 atoms): 113 to 760 s each on 16 vCPUs (AMD EPYC, Intel Xeon).", "HSE06 single point, 4 runs (161 atoms): 579 to 783 s each on 16 vCPUs (AMD EPYC, Intel Xeon)."]}